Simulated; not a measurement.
{"formula": "Na4ThNp3S8", "space_group": "R-3m", "property": "plasma frequency and Fermi velocity", "method": {"name": "r²SCAN", "program": "The DFT code and BoltzTraP2 26.3.1", "known_error": "In our tests on 28 metals, its plasma frequencies missed the measured ones by 13% in the median and were mostly too high, most of all in the magnets Fe and FeSn, at 1.7 and 2.6 times the measured."}, "notes": ["BoltzTraP2 interpolated the bands from 65 irreducible k-points. The sums over the Fermi surface are at 300 K, without spin–orbit coupling. The plasma frequency is Drude's, unscreened. All electrons are taken to have one mean free path λ, which isn't calculated. Correlations that make electrons heavier are left out.", "In reality an actinide's 5f bands are much changed by spin–orbit coupling and by correlation, which are left out, so these figures are only a rough guide wherever those bands reach the Fermi level.", "These are the figures of the magnetic order that is given, and can change much with that order.", "The remaining notes are on the crystal's structure and ground state.", "A partly filled 5f shell has several states in r²SCAN, and a calculation can end in one that is up to 0.1 eV per atom above the lowest, with another gap and another ranking of the magnetic orders. In our tests, r²SCAN's volumes for metals with moments on uranium, plutonium or americium ran from 6% too small to 15% too large.", "The ground state's moments on neptunium are the spins alone, without the orbital moments that spin–orbit coupling brings. The real moments on neptunium, and their order, may be quite different, and in many such metals they vanish.", "r²SCAN can give a metal moments that are too large, or that the real one lacks, and can choose the wrong order."], "caution": "The crystal's structure or ground state is in some doubt; see the notes after the results.", "values": {"plasma_frequency_eV": 1.35, "rms_fermi_velocity_1e5_m_per_s": 2.17, "resistivity_times_mean_free_path_1e-16_ohm_m2": 66.3, "lowest_plasma_frequency_eV": 1.19, "highest_plasma_frequency_eV": 1.43, "resistivity_times_mean_free_path_along_best_axis_1e-16_ohm_m2": 59.8, "resistivity_times_mean_free_path_along_worst_axis_1e-16_ohm_m2": 84.4, "spin_polarisation_of_current_percent": 99}, "structure": {"cell": {"a": 8.157, "c": 19.992}, "sites": [["Na", "3a", 0, 0, 0], ["Na", "9e", 0.5, 0, 0], ["Th", "3b", 0, 0, 0.5], ["Np", "9d", 0.5, 0, 0.5], ["S", "6c", 0, 0, 0.2449], ["S", "18h", 0.1682, 0.8318, 0.0878]], "relaxed_in": "r²SCAN", "starting_structure": "a calculated one from the Alexandria database"}, "ground_state": {"method": "r²SCAN", "program": "dft", "energy_above_hull_meV_per_atom": 20, "magnetic_order": "ferromagnetic", "kind_of_order_is_decided_in_this_method": false}, "notes_on_the_results": {"notes": ["The plasma frequency is 1.43 eV in the ab plane and 1.19 along c, with a root mean square of 1.35.", "The resistivity times λ is 59.8 × 10⁻¹⁶ Ω m² in the ab plane and 84.4 along c, with a harmonic mean of 66.3.", "The mean plasma frequency is 1.35 eV for the majority spin and 0.08 eV for the minority spin, which add in squares. In these sums the two spins have 0.35 and 0.00 states per eV and atom. With one relaxation time, the current's spin polarisation is 99%, in favour of the majority spin.", "The remaining notes are on the crystal's structure and ground state.", "The magnetic order is undecided, since the lowest states are too close to rank with confidence.", "The ground state's Fermi level lies about 0.5 eV above a gap of about 0.4 eV, with 1 electron between them for every 16 atoms. DFT can miss strong correlation in the 5f bands of neptunium, so the real states at the Fermi level may be quite different."]}, "run_times": {"this_property": ["r²SCAN single point with band energies, 3 runs (16 atoms, 8×8×8 k-mesh, spin-polarised): from 5.9 min (bands at 32 k-points) to 13 min (bands at 65 k-points) on 16 vCPUs (Intel Xeon), summing to 27 min.", "BoltzTraP2, band interpolation and Boltzmann transport, 2 runs (16 atoms, 8 bands): 2 s (32 irreducible k-points) and 3 s (65 irreducible k-points) on 4 vCPUs (AMD EPYC).", "Together these used 7.3 vCPU-hours."]}}